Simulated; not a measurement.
{"film": "amorphous InGaZnO₄ of low density (5.24 g/cm³)", "defect": "none", "method": "Plane-wave PAW DFT in VASP 6.6.1, with the potentials In_d, Ga_d_GW, Zn, O and H, at 450 eV, in a periodic amorphous cell of about 72 metal atoms, made self-consistent at the one k-point (¼, ¼, ¼). Each run begins with a rough one in PBEsol, which in a charged cell gives a BRMIX warning, as it starts from neutral atoms. Every run is a single point at a structure that r²SCAN relaxed in our DFT code, in a cell that a learned potential had quenched. r²SCAN and LAK are meta-GGAs, and HSE06 is a screened hybrid. A shift is a core electron's binding energy, as XPS sees it, less its element's mean in the perfect cell. An initial-state shift has no hole, and is that of the depth of r²SCAN's 1s level, for the metals too. A shift with the hole comes from the cost in total energy of taking an electron from one atom's O 1s, In 3d, Ga 2p or Zn 2p shell and out of the cell, while the valence electrons relax, without spin, and the atoms and the other core electrons are held. That cost less the 1s level's depth is set against its mean over eight O, or two atoms of that metal, drawn at random from the perfect cell, and the difference is added to the initial-state shift. So a cell's drawn atoms of one element have the same mean shift in every method, and the methods' agreement on the metals is partly by construction. The crystals were relaxed in r²SCAN in VASP, and then run likewise. In, Ga and Zn count as bonded to O within 2.65, 2.35 and 2.5 Å, and to H within 2.45, 2.2 and 2.25, and H to O within 1.3.", "film's_making": "The film is modelled by 8 cubic, periodic and stoichiometric cells of 168 atoms, with no surface and no hydrogen of their own. A learned potential cooled each from a melt, at 10 K/ps from 1,900 to 700 K, in a swollen box that it then released, which left it less dense, with wider voids. r²SCAN relaxed the cells to zero pressure, though a cube keeps a shear stress of about 1 GPa, and aged them: it put a vacancy (neutral, and +2) or a proton at each O, or a hydride beside each metal atom, relaxed, undid that and relaxed again, and kept any form that was over 0.04 eV lower with no O–O or metal–metal bond. A wider search can still find lower ones. A sputtered or ALD film isn't made so, and its structure may differ.", "known_errors": "An initial-state shift can have the wrong sign beside a defect: in our first 450 or so defects, r²SCAN's hole added 0.4 to 1.0 eV at a hydroxyl, and took 0.3 to 1.0 eV from a metal with trapped electrons, 0.2 ± 0.1 from a hydride's metal and 0.1 ± 0.2 from an O beside a vacancy. Beside a charged defect that was alone, with no free carriers, the shifts would be roughly 0.2 eV higher for each positive charge and lower for each negative one, which can be 100% of them, and that isn't added. The few drawn atoms leave the zero of the shifts with a hole unsure by about 0.04 eV, or 8% of a shift of 0.5 eV. In five defects' cells, a cutoff of 600 eV or four k-points moved r²SCAN's shifts by at most 0.01 eV, or 2% of their mean size. Between gases, such shifts were within about 5% of those of PySCF with all electrons, though each metal had only two or three gases. No larger cell was tried, and no second code has repeated a film.", "lab_check": "Against hydroxyls' measured O 1s shifts in eight crystalline hydroxides and oxyhydroxides, r²SCAN's were 14% (0.16 eV) off on average, mostly too small, which passes our bar of 25%. LAK's and HSE06's were 12% off. In amorphous InGaZnO₄, ZnGa₂O₄ and ZnAl₂O₄, seven separations of O 1s from a metal's line, less the same in that metal's own oxide, were 92% (0.23 eV) off in r²SCAN, which misses that bar, though the sources themselves scatter by 0.1 to 0.3 eV. The shifts of metal–metal bonds in GaSe and InSe had the right sign and were 33% too small, but are too few for a test. No shift at a vacancy or a hydride was checked.", "series": "XPS shifts: perfect cells of amorphous InGaZnO₄ of low density (5.24 g/cm³)", "cell": {"name": "cell 7", "atoms": "In24 Ga24 Zn24 O96", "side_Å": 13.43, "film's_density_g/cm³": 5.24}, "atoms": [{"line": "In 3d of atom 5", "neighbours": "O at 2.04, 2.09, 2.16, 2.21, 2.38 and 2.43 Å; nearest metal Ga at 3.07 Å", "initial-state_shift_in_r²SCAN_eV": -0.15, "shift_with_the_hole_eV": {"r²SCAN": -0.15, "LAK": -0.14, "HSE06": -0.16}}, {"line": "In 3d of atom 23", "neighbours": "O at 2.03, 2.09, 2.16, 2.20 and 2.29 Å; nearest metal Ga at 2.95 Å", "initial-state_shift_in_r²SCAN_eV": 0.03, "shift_with_the_hole_eV": {"r²SCAN": 0.03, "LAK": 0.01, "HSE06": 0.04}}, {"line": "Ga 2p of atom 29", "neighbours": "O at 1.82, 1.84, 1.87 and 1.89 Å; nearest metal Zn at 3.11 Å", "initial-state_shift_in_r²SCAN_eV": 0.08, "shift_with_the_hole_eV": {"r²SCAN": 0.08, "LAK": 0.07, "HSE06": 0.09}}, {"line": "Ga 2p of atom 42", "neighbours": "O at 1.81, 1.84, 1.85 and 1.94 Å; nearest metal Zn at 2.93 Å", "initial-state_shift_in_r²SCAN_eV": 0.07, "shift_with_the_hole_eV": {"r²SCAN": 0.07, "LAK": 0.07, "HSE06": 0.06}}, {"line": "Zn 2p of atom 49", "neighbours": "O at 1.88, 1.92, 1.96 and 2.37 Å; nearest metal Ga at 2.90 Å", "initial-state_shift_in_r²SCAN_eV": 0.65, "shift_with_the_hole_eV": {"r²SCAN": 0.67, "LAK": 0.67, "HSE06": 0.68}}, {"line": "Zn 2p of atom 59", "neighbours": "O at 1.89, 1.95, 1.95 and 2.27 Å; nearest metal Ga at 2.85 Å", "initial-state_shift_in_r²SCAN_eV": 0.68, "shift_with_the_hole_eV": {"r²SCAN": 0.65, "LAK": 0.66, "HSE06": 0.65}}, {"line": "O 1s of atom 87", "neighbours_(and_how_many_O_each_metal_has)": "Ga at 1.85 Å (4 O), Ga at 1.86 Å (4 O), In at 2.14 Å (5 O)", "initial-state_shift_in_r²SCAN_eV": 0.28, "shift_with_the_hole_eV": {"r²SCAN": 0.25, "LAK": 0.27, "HSE06": 0.26}}, {"line": "O 1s of atom 98", "neighbours_(and_how_many_O_each_metal_has)": "Ga at 1.84 Å (4 O), Ga at 1.84 Å (4 O), Zn at 2.02 Å (4 O)", "initial-state_shift_in_r²SCAN_eV": 0.42, "shift_with_the_hole_eV": {"r²SCAN": 0.44, "LAK": 0.44, "HSE06": 0.43}}, {"line": "O 1s of atom 130", "neighbours_(and_how_many_O_each_metal_has)": "Ga at 1.86 Å (4 O), Ga at 1.86 Å (4 O), Ga at 1.88 Å (4 O)", "initial-state_shift_in_r²SCAN_eV": 0.65, "shift_with_the_hole_eV": {"r²SCAN": 0.82, "LAK": 0.84, "HSE06": 0.84}}, {"line": "O 1s of atom 142", "neighbours_(and_how_many_O_each_metal_has)": "Ga at 1.86 Å (4 O), Ga at 1.90 Å (4 O), Zn at 2.03 Å (4 O), Zn at 2.27 Å (4 O)", "initial-state_shift_in_r²SCAN_eV": 0.63, "shift_with_the_hole_eV": {"r²SCAN": 0.62, "LAK": 0.59, "HSE06": 0.61}}, {"line": "O 1s of atom 145", "neighbours_(and_how_many_O_each_metal_has)": "Ga at 1.85 Å (4 O), Zn at 2.10 Å (4 O), In at 2.22 Å (5 O), In at 2.25 Å (5 O)", "initial-state_shift_in_r²SCAN_eV": 0.17, "shift_with_the_hole_eV": {"r²SCAN": -0.06, "LAK": -0.06, "HSE06": -0.07}}, {"line": "O 1s of atom 150", "neighbours_(and_how_many_O_each_metal_has)": "Ga at 1.83 Å (4 O), Ga at 1.83 Å (4 O), In at 2.28 Å (6 O)", "initial-state_shift_in_r²SCAN_eV": 0.05, "shift_with_the_hole_eV": {"r²SCAN": 0.1, "LAK": 0.09, "HSE06": 0.12}}, {"line": "O 1s of atom 157", "neighbours_(and_how_many_O_each_metal_has)": "Ga at 1.82 Å (4 O), Zn at 1.98 Å (5 O), In at 2.08 Å (5 O)", "initial-state_shift_in_r²SCAN_eV": -0.29, "shift_with_the_hole_eV": {"r²SCAN": -0.39, "LAK": -0.39, "HSE06": -0.42}}, {"line": "O 1s of atom 164", "neighbours_(and_how_many_O_each_metal_has)": "Ga at 1.82 Å (4 O), Ga at 1.85 Å (4 O), Zn at 1.94 Å (4 O)", "initial-state_shift_in_r²SCAN_eV": 0.39, "shift_with_the_hole_eV": {"r²SCAN": 0.52, "LAK": 0.51, "HSE06": 0.52}}], "initial-state_shifts_of_all_its_atoms_in_r²SCAN_eV": {"In": {"atoms": 24, "standard_deviation": 0.27, "least": -0.6, "most": 0.47, "mean_by_neighbours,_where_three_or_more_have_them": {"the 4 with 4 O": 0.16, "the 14 with 5 O": -0.08, "the 6 with 6 O": 0.08}}, "Ga": {"atoms": 24, "standard_deviation": 0.19, "least": -0.44, "most": 0.41, "mean_by_neighbours,_where_three_or_more_have_them": {"the 22 with 4 O": 0.02}}, "Zn": {"atoms": 24, "standard_deviation": 0.35, "least": -0.65, "most": 0.68, "mean_by_neighbours,_where_three_or_more_have_them": {"the 23 with 4 O": 0.01}}, "O": {"atoms": 96, "standard_deviation": 0.38, "least": -1.04, "most": 0.86, "mean_by_neighbours,_where_three_or_more_have_them": {"the 7 with Ga2Zn": 0.21, "the 3 with Ga3": 0.71, "the 5 with GaZn2": -0.23, "the 9 with In2Ga": -0.06, "the 9 with In2GaZn": 0.2, "the 8 with In2Zn": -0.52, "the 8 with In2Zn2": -0.04, "the 10 with InGa2": 0.28, "the 20 with InGaZn": -0.11, "the 5 with InGaZn2": 0.18, "the 4 with InZn2": -0.66}}}, "mean_binding_energy_of_O_1s_less_a_metal_line's,_less_the_same_in_its_crystalline_oxide_eV": {"In 3d, against In₂O₃": {"r²SCAN": 0.29, "LAK": 0.32, "HSE06": 0.28}, "Ga 2p, against β-Ga₂O₃": {"r²SCAN": -0.14, "LAK": -0.1, "HSE06": -0.13}, "Zn 2p, against ZnO": {"r²SCAN": -0.12, "LAK": -0.07, "HSE06": -0.1}}, "mean_seconds_for_one_hole_on_16_vCPUs,_with_the_last_two_starting_from_r²SCAN's_orbitals": {"the start in PBEsol": 278, "r²SCAN": 497, "LAK": 585, "HSE06": 2696}, "run_times": ["r²SCAN ground state, with core levels and field gradients, in VASP (168 atoms): 525 s on 16 vCPUs (AMD EPYC).", "single points with a core hole in r²SCAN, then LAK, then HSE06, in VASP, 14 runs (168 atoms): 2,670 to 5,483 s each on 16 vCPUs (AMD EPYC, Intel Xeon).", "LAK ground state, with core levels and field gradients, in VASP (168 atoms): 810 s on 16 vCPUs (AMD EPYC).", "HSE06 ground state, with core levels and field gradients, in VASP (168 atoms): 2,830 s on 16 vCPUs (Intel Xeon)."]}